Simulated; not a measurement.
{"series": "on several surfaces: first GaEt₃ binds at X–H and loses Et as C₂H₆; and in this step O₃ enters a C–H bond of the grafted group's Et", "what_changes": "the surface", "about": "These values are gathered from the members' own records, and the series may have further members that aren't given here. A pair of members is compared in the methods that have both. The methods disagree on it if two put it in opposite orders, each by more than any stated margin, and it's otherwise too close to tell if one is within that margin. Signs are counted likewise. A percentage is null where the mean size is within the margin. Agreement between methods doesn't show that they're right.", "quantities": [{"quantity": "the barrier from the lowest earlier minimum on the surface to the saddle, in eV"}, {"quantity": "the largest rise on the whole way from the reactants to the products, any desorption included, in eV"}, {"quantity": "the saddle's energy from the gas, in eV"}, {"quantity": "the adsorption energy, in eV", "methods_and_checks": [{"for": ["hydroxylated β-Ga₂O₃(010), with 5.8 terminal OH and 5.8 bridging OH per nm²"], "about": "Plane-wave PAW DFT on slabs in the DFT code, with no zero-point terms. A learned potential proposed the structures, r²SCAN+rVV10 converged them, and any other method is a single point on those. This sort of step hasn't been checked against measurements. Where 17 of our saddles' energies from the gas were set against experiments, mostly for small molecules on silicon and metals, r²SCAN+rVV10 was off by 0.38 eV on average (70% of their mean size), and too low in 16. On the same structures the error was 0.30 eV (55%) in rev-vdW-DF2, 0.28 eV (51%) in RPBE. RPBE has no dispersion term, so can put a state that dispersion binds, as it does a large adsorbed molecule, far too high. The methods' agreement is therefore also counted without it."}, {"for": ["α-cristobalite SiO₂(101) with 4.9 single silanols per nm²"], "about": "Plane-wave PAW DFT on slabs in the DFT code, with no zero-point terms. A learned potential proposed the structures, r²SCAN+rVV10 converged them, and any other method is a single point on those. This sort of step hasn't been checked against measurements. Where 17 of our saddles' energies from the gas were set against experiments, mostly for small molecules on silicon and metals, r²SCAN+rVV10 was off by 0.38 eV on average (70% of their mean size), and too low in 16. On the same structures the error was 0.30 eV (55%) in rev-vdW-DF2, 0.28 eV (51%) in RPBE. RPBE has no dispersion term, so can put a state that dispersion binds, as it does a large adsorbed molecule, far too high. The methods' agreement is therefore also counted without it. A value “on a cluster” is a hybrid's on the slab, corrected to the named method on a cluster that is cut from it, and so isn't independent of that hybrid's."}], "members": [{"member": "hydroxylated β-Ga₂O₃(010), with 5.8 terminal OH and 5.8 bridging OH per nm²", "note": "Its own record lists a doubt. In its adsorbed state the surface is already a radical, so the gas has begun to react. The program warned of one of its states in RPBE.", "r²SCAN+rVV10": -1.51, "HSE06-D3(BJ)": -1.14, "rev-vdW-DF2": -0.94, "RPBE": -0.35, "ωB97M-V": -1.25}, {"member": "α-cristobalite SiO₂(101) with 4.9 single silanols per nm²", "note": "Its own record lists a doubt. In its adsorbed state the surface is already a radical, so the gas has begun to react.", "r²SCAN+rVV10": -1.16, "HSE06-D3(BJ)": -0.89, "rev-vdW-DF2": -0.82, "RPBE": -0.59, "ωB97M-V": -0.74}], "agreement": {"margin": 0.03, "all methods but RPBE": {"on_each_member's_sign": {"agree": 2, "disagree": 0}, "on_each_pair's_order": {"agree": 1, "disagree": 0}}, "all methods": {"on_each_member's_sign": {"agree": 2, "disagree": 0}, "on_each_pair's_order": {"agree": 0, "disagree": 1}}, "HSE06-D3(BJ) against r²SCAN+rVV10": {"on_each_member's_sign": {"agree": 2, "disagree": 0}, "on_each_pair's_order": {"agree": 1, "disagree": 0}, "mean_difference": 0.32, "mean_absolute_difference_as_percent_of_the_mean_size": 24.0, "mean_absolute_difference_in_changes_between_members_as_percent_of_their_mean_size": 28.6}, "rev-vdW-DF2 against r²SCAN+rVV10": {"on_each_member's_sign": {"agree": 2, "disagree": 0}, "on_each_pair's_order": {"agree": 1, "disagree": 0}, "mean_difference": 0.455, "mean_absolute_difference_as_percent_of_the_mean_size": 34.1, "mean_absolute_difference_in_changes_between_members_as_percent_of_their_mean_size": 65.7}, "ωB97M-V against r²SCAN+rVV10": {"on_each_member's_sign": {"agree": 2, "disagree": 0}, "on_each_pair's_order": {"agree": 1, "disagree": 0}, "mean_difference": 0.34, "mean_absolute_difference_as_percent_of_the_mean_size": 25.5, "mean_absolute_difference_in_changes_between_members_as_percent_of_their_mean_size": 45.7}, "RPBE against r²SCAN+rVV10": {"on_each_member's_sign": {"agree": 2, "disagree": 0}, "on_each_pair's_order": {"agree": 0, "disagree": 1}, "mean_difference": 0.865, "mean_absolute_difference_as_percent_of_the_mean_size": 64.8, "mean_absolute_difference_in_changes_between_members_as_percent_of_their_mean_size": 168.6}}}, {"quantity": "the reaction energy, in eV", "methods_and_checks": [{"for": ["hydroxylated β-Ga₂O₃(010), with 5.8 terminal OH and 5.8 bridging OH per nm²"], "about": "Plane-wave PAW DFT on slabs in the DFT code, with no zero-point terms. A learned potential proposed the structures, r²SCAN+rVV10 converged them, and any other method is a single point on those. This sort of step hasn't been checked against measurements. Where 17 of our saddles' energies from the gas were set against experiments, mostly for small molecules on silicon and metals, r²SCAN+rVV10 was off by 0.38 eV on average (70% of their mean size), and too low in 16. On the same structures the error was 0.30 eV (55%) in rev-vdW-DF2, 0.28 eV (51%) in RPBE. RPBE has no dispersion term, so can put a state that dispersion binds, as it does a large adsorbed molecule, far too high. The methods' agreement is therefore also counted without it."}, {"for": ["α-cristobalite SiO₂(101) with 4.9 single silanols per nm²"], "about": "Plane-wave PAW DFT on slabs in the DFT code, with no zero-point terms. A learned potential proposed the structures, r²SCAN+rVV10 converged them, and any other method is a single point on those. This sort of step hasn't been checked against measurements. Where 17 of our saddles' energies from the gas were set against experiments, mostly for small molecules on silicon and metals, r²SCAN+rVV10 was off by 0.38 eV on average (70% of their mean size), and too low in 16. On the same structures the error was 0.30 eV (55%) in rev-vdW-DF2, 0.28 eV (51%) in RPBE. RPBE has no dispersion term, so can put a state that dispersion binds, as it does a large adsorbed molecule, far too high. The methods' agreement is therefore also counted without it. A value “on a cluster” is a hybrid's on the slab, corrected to the named method on a cluster that is cut from it, and so isn't independent of that hybrid's."}], "members": [{"member": "hydroxylated β-Ga₂O₃(010), with 5.8 terminal OH and 5.8 bridging OH per nm²", "note": "Its own record lists a doubt.", "r²SCAN+rVV10": -2.82, "HSE06-D3(BJ)": -2.72, "rev-vdW-DF2": -2.45, "RPBE": -1.55, "ωB97M-V": -3.03}, {"member": "α-cristobalite SiO₂(101) with 4.9 single silanols per nm²", "note": "Its own record lists a doubt.", "r²SCAN+rVV10": -2.52, "HSE06-D3(BJ)": -2.49, "rev-vdW-DF2": -2.23, "RPBE": -1.68, "ωB97M-V": -2.7}], "agreement": {"margin": 0.03, "all methods but RPBE": {"on_each_member's_sign": {"agree": 2, "disagree": 0}, "on_each_pair's_order": {"agree": 1, "disagree": 0}}, "all methods": {"on_each_member's_sign": {"agree": 2, "disagree": 0}, "on_each_pair's_order": {"agree": 0, "disagree": 1}}, "HSE06-D3(BJ) against r²SCAN+rVV10": {"on_each_member's_sign": {"agree": 2, "disagree": 0}, "on_each_pair's_order": {"agree": 1, "disagree": 0}, "mean_difference": 0.065, "mean_absolute_difference_as_percent_of_the_mean_size": 2.4, "mean_absolute_difference_in_changes_between_members_as_percent_of_their_mean_size": 23.3}, "rev-vdW-DF2 against r²SCAN+rVV10": {"on_each_member's_sign": {"agree": 2, "disagree": 0}, "on_each_pair's_order": {"agree": 1, "disagree": 0}, "mean_difference": 0.33, "mean_absolute_difference_as_percent_of_the_mean_size": 12.4, "mean_absolute_difference_in_changes_between_members_as_percent_of_their_mean_size": 26.7}, "ωB97M-V against r²SCAN+rVV10": {"on_each_member's_sign": {"agree": 2, "disagree": 0}, "on_each_pair's_order": {"agree": 1, "disagree": 0}, "mean_difference": -0.195, "mean_absolute_difference_as_percent_of_the_mean_size": 7.3, "mean_absolute_difference_in_changes_between_members_as_percent_of_their_mean_size": 10.0}, "RPBE against r²SCAN+rVV10": {"on_each_member's_sign": {"agree": 2, "disagree": 0}, "on_each_pair's_order": {"agree": 0, "disagree": 1}, "mean_difference": 1.05, "mean_absolute_difference_as_percent_of_the_mean_size": 39.5, "mean_absolute_difference_in_changes_between_members_as_percent_of_their_mean_size": 143.3}}}]}